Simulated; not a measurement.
{"formula": "C2H3Cl3", "space_group": "P2_1/c", "property": "refractive index and optical absorption", "method": {"name": "r²SCAN+rVV10 by independent particles, moved to HSE06's gap, without excitons, local fields, phonons or spin–orbit coupling", "program": "dft", "known_error": "In our tests on three crystals of molecules or rare-gas atoms the refractive index was 6 to 9% too high, partly because their relaxed cells are denser than the measured ones."}, "notes": ["Local fields, which are strong in a molecule or a molecular ion, would lower the index most along its bonds, and can halve the birefringence.", "The onsets rest on HSE06's gap, which is too narrow in such crystals, and leave out excitons, which lower a real edge and so take back much of that error, or reverse it. In our two tests, that gap lay 0.3 and 0.4 eV above the measured edge of absorption.", "Coordinates of k are in the reciprocal axes of the conventional cell.", "The remaining notes are on the crystal's structure and ground state.", "In a crystal of molecules, the gap in r²SCAN+rVV10 was typically 35 to 45% narrower than by G₀W₀ in our tests."], "structure": {"cell": {"a": 5.082, "b": 8.354, "c": 11.279, "beta": 92.12}, "sites": [["C", "4e", 0.2263, 0.2438, 0.3094], ["C", "4e", 0.2649, 0.2444, 0.1775], ["H", "4e", 0.0515, 0.1766, 0.3316], ["H", "4e", 0.2136, 0.1336, 0.8415], ["H", "4e", 0.4394, 0.1901, 0.6528], ["Cl", "4e", 0.0126, 0.6554, 0.8906], ["Cl", "4e", 0.2909, 0.0478, 0.1184], ["Cl", "4e", 0.4973, 0.653, 0.114]], "relaxed_in": "r²SCAN+rVV10", "starting_structure": "a measured one from the Crystallography Open Database"}, "values": {"refractive_index_at_long_wavelengths": 1.68, "electronic_permittivity": 2.81, "refractive_index_at_589_nm": 1.69, "refractive_index_at_589_nm_by_polarisation": {"at 36° from c": 1.61, "along b": 1.72, "at 38° from a": 1.75}, "birefringence_at_long_wavelengths": 0.141, "birefringence_at_589_nm": 0.149, "abbe_number": 53, "onset_of_direct_absorption_at_1_per_μm_eV": 6.71, "onset_above_band_gap_eV": 0.1, "onset_of_direct_absorption_at_10_per_μm_eV": 6.93, "direct_absorption_at_589_nm_per_μm": 0, "efficiency_of_an_ideal_solar_cell_0.5_μm_thick_by_direct_absorption_percent": 0.0}, "ground_state": {"method": "r²SCAN+rVV10", "program": "dft", "energy_above_hull_meV_per_atom": 145, "magnetic_order": "none"}, "notes_on_the_results": {"notes": ["Every transition is moved up by 1.15 eV, which makes the least direct gap 6.66 eV, as in HSE06. The band gap in HSE06 is 6.60 eV, and without phonons nothing is absorbed between the two.", "The transition across r²SCAN+rVV10's least direct gap, at a point near k = (0.15, 0.02, −0.23), is forbidden or nearly so: its Kane energy 2|p|²/m is under 0.01 eV. The first transition at that point whose mean Kane energy is 1 eV or more lies 1.52 eV higher.", "Some polarisation reaches 1 per μm at 6.69 eV, and at 6.86 eV all of them do, a spread of 0.17 eV. The first polarisation lies at 8° from c and the last at 15° from a, 65° apart.", "Up to 14 eV, the mean ε₂, smoothed by 0.1 eV, has peaks of 1.8 at 8.0 eV, 1.9 at 8.9 eV, 4.4 at 10.2 eV and 4.4 at 12.1 eV."]}, "run_times": {"this_property": ["HSE06 single point with band energies (32 atoms, 18 k-points, bands at 9 k-points): 29 s on 16 vCPUs (AMD EPYC).", "r²SCAN+rVV10 single point with independent-particle optics (32 atoms, 40 k-points, 20-point k-mesh for the optics, 171 bands, k·p interpolation between the k-points): 22 s on 16 vCPUs (AMD EPYC).", "r²SCAN+rVV10 single point with independent-particle optics (32 atoms, 40 k-points, 1 k-point for the optics, 68 empty bands): 18 s on 16 vCPUs (AMD EPYC).", "Together these used 18 vCPU-minutes."]}}